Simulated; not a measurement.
{"material": "Hf0.5Zr0.5O2 with Y on 6.25% of the cation sites and Ta on 6.25% of the cation sites, as a (001) film at +2% biaxial strain", "series": ["Hf0.5Zr0.5O2 with 2 Y on cation sites and 2 Ta on cation sites, in a cell of 32 formula units, as a (001) film: the strain changes", "Fluorite oxides with 2 Y on cation sites and 2 Ta on cation sites, in a cell of 32 formula units, as a (001) film at +2% strain: the host changes", "Hf0.5Zr0.5O2 with 2 X on cation sites and 2 Ta on cation sites, in a cell of 32 formula units, as a (001) film at +2% strain: the element X changes"], "method": "Plane-wave PAW DFT in our DFT code, with static nuclei, in a neutral periodic cell of 32 formula units, Hf14Zr14Y2Ta2O64. Structures were searched with the learned potential PET-MAD, which also proposed the steps, and relaxed on r²SCAN+rVV10's forces at the k-point (¼, ¼, ¼). Values in r²SCAN, PBEsol and LDA are each relaxed again in that functional, on its own lattice, and HSE06's are single points on the r²SCAN+rVV10 structures. Energies, gaps and charges are taken on four k-points that include Γ, after a search for lower electronic states, which also tries spin in the main method, and in the others if the gap is narrow. A gap is between the last filled and the first empty level there, a defect's included. The smooth cutoff is centred at 570 eV, or 510 eV in HSE06. The film is a bulk cell with no surfaces, whose plane is held at this strain from the same composition's stress-free polar phase (positive is tensile). It can stretch and shear out of that plane. The polar phase's long axis is a, its polar and spacer layers alternate along b, and its polar axis is c. Space groups are those of the pure oxides. Each phase was tested for a plateau by relaxing its atoms further, towards 0.001 eV/Å, and then its cell if they moved, and any fall of over 0.5 meV per formula unit was kept. The cations are in one fixed quasi-random arrangement. Coordinations are Hoppe's effective ones, with their weighted bond lengths. The search for the tetragonal phase leans against forms in which Hf and Zr lose their eighth bond, and of two searches for a sevenfold phase, one that keeps it whole is preferred to one that half collapses. Each rival phase is clamped to the same plane, in the lowest of the orientations that fit it best. The polar phase has the film's named orientation, and is listed again in its own lowest one, which is the fair match for its rivals. Lattices are in the first one's axes. The orientations that are tried follow the pure phase's shape and symmetry, so with dopants or vacancies an untried one can lie lower. The other methods keep the main one's orientations, which needn't be their lowest, as the functionals differ in how far they favour a denser one. A phase that wasn't found may last in an orientation that fits less well. Two cells' levels are lined up by the mean electrostatic potential at their O atoms. There is no vibrational, surface or interface energy.", "known_errors": ["The checks against measurements give mean differences, for r²SCAN+rVV10 unless another method is named. Our marks were set beforehand. A value's is in brackets, and changes between compositions or stresses have to be within 50% of their size, with 80% going the right way.", "The polar phase's lattice constants, against measured ones of HfO2 with Ce, Y or Zr and of ZrO2: 0.6% off on 16 values (mark 1%). This met our marks.", "The HSE06 gap, against a film of Hf0.5Zr0.5O2: 6% too high on 1 value (mark 10%). This met our marks.", "The tetragonal phase's energy over the monoclinic's at 0 K, against the heats of that change in hot HfO2 and ZrO2: 28% too high on 2 values (mark 30%); the change is 98% off. This missed our marks.", "Whether the dopants with which one lab found a high remanent polarisation (Y, La, Sr, Ba, Nd, Sm and Er) favour polar over monoclinic HfO2, at 6.25%, more than those with a low one (Al, Ga, In, Mg, Co and Ni): 42 of 42 pairs go the right way. This met our marks. The order within either group wasn't tested.", "Which way HfO2's phases move with more Y, Sr, Ba, Mg or Ce, against experiment: 5 of 6 go the right way. This met our marks. The wrong one is Mg's.", "Other dopants weren't checked, nor the effects of vacancies or strain.", "VASP's r²SCAN+rVV10 differs by 6% on 23 energies (of 36 meV per formula unit on average).", "In undoped crystals, on 33 energies (of 47 meV per formula unit on average), the differences from the RPA are 6% for r²SCAN+rVV10, 33% for r²SCAN, 13% for PBEsol, 35% for LDA and 50% for HSE06.", "A doped cell's stress-free phases are searched twice, the second time harder. So a lower form may remain.", "Another quasi-random arrangement of the dopants changed 84 energies between phases by 24% on average, and 28 meV per formula unit at most."], "energy_over_the_polar_phase_meV_per_formula_unit": {"monoclinic (P2₁/c)": {"r²SCAN+rVV10": -63.8, "r²SCAN": -80.2, "PBEsol": -81.1, "LDA": -70.1, "HSE06": -90.6, "methods_agree_on_the_sign": "yes"}, "antipolar orthorhombic (Pbca)": {"r²SCAN+rVV10": -21.3, "r²SCAN": -13.5, "PBEsol": -18.6, "LDA": -23.2, "HSE06": -9.7, "methods_agree_on_the_sign": "yes"}, "best-oriented polar": {"r²SCAN+rVV10": -11.7, "r²SCAN": -11.7, "PBEsol": -10.7, "LDA": -10.2, "HSE06": -11.2, "methods_agree_on_the_sign": "yes"}}, "lowest_of_these": {"r²SCAN+rVV10": "monoclinic", "r²SCAN": "monoclinic", "PBEsol": "monoclinic", "LDA": "monoclinic", "HSE06": "monoclinic"}, "changes": {"from": "Hf0.5Zr0.5O2 with Y on 6.25% of the cation sites and Ta on 6.25% of the cation sites, as a (001) film at 0% biaxial strain", "the monoclinic (P2₁/c) phase's energy over that of the polar phase in the film's named orientation, in meV per formula unit": {"r²SCAN+rVV10": -36.0, "r²SCAN": -38.8, "PBEsol": -36.7, "LDA": -36.8, "HSE06": -41.4, "methods_agree_on_the_sign": "yes"}, "the antipolar orthorhombic (Pbca) phase's energy over that of the polar phase in the film's named orientation, in meV per formula unit": {"r²SCAN+rVV10": -5.7, "r²SCAN": -2.4, "PBEsol": -5.8, "LDA": -8.1, "HSE06": -1.3, "methods_agree_on_the_sign": "too close to tell"}, "the best-oriented polar phase's energy over that of the polar phase in the film's named orientation, in meV per formula unit": {"r²SCAN+rVV10": -11.7, "r²SCAN": -11.7, "PBEsol": -10.7, "LDA": -10.2, "HSE06": -11.2, "methods_agree_on_the_sign": "yes"}, "the polar phase's gap, in eV": {"r²SCAN+rVV10": -0.01, "r²SCAN": 0.04, "PBEsol": 0.0, "LDA": -0.02, "HSE06": -0.01, "methods_agree_on_the_sign": "too close to tell"}, "the polar phase's last filled and first empty levels, in eV": {"HSE06": [-0.03, -0.04]}}, "phases": {"polar orthorhombic (Pca2₁)": {"search": "PET-MAD relaxed 17 starts, of which 17 kept this phase, and r²SCAN+rVV10 refined 1.", "r²SCAN+rVV10": {"a_b_c_A": [5.361, 5.151, 5.017], "angles_deg": [89.7, 90.0, 90.0], "volume_per_cation_site_A3": 34.63, "by_element": {"Y": {"coordination": 6.7, "bond_A": 2.279, "bader_charge_e": 2.26}, "Hf": {"coordination": 6.5, "bond_A": 2.14, "bader_charge_e": 2.73}, "Zr": {"coordination": 6.6, "bond_A": 2.157, "bader_charge_e": 2.69}, "Ta": {"coordination": 6.2, "bond_A": 2.043, "bader_charge_e": 3.03}, "O": {"coordination": 3.3, "bond_A": 2.145, "bader_charge_e": -1.35}}, "mean_anion_shifts_from_fluorite_A": {"tetragonal_along_a": 0.378, "polar_along_c": 0.258, "antipolar_along_c": 0.262}, "mean_stress_in_the_plane_GPa": 8.0, "rms_shift_from_the_pure_phase_A": 0.09}, "r²SCAN": {"a_b_c_A": [5.378, 5.162, 5.036], "angles_deg": [89.6, 90.1, 90.0]}, "PBEsol": {"a_b_c_A": [5.352, 5.145, 5.007], "angles_deg": [89.7, 90.0, 90.0]}, "LDA": {"a_b_c_A": [5.306, 5.107, 4.958], "angles_deg": [89.7, 89.9, 90.0]}, "gap_eV": {"r²SCAN+rVV10": 4.18, "r²SCAN": 4.23, "PBEsol": 3.69, "LDA": 3.67, "HSE06": 5.32}}, "monoclinic (P2₁/c)": {"search": "PET-MAD relaxed 18 starts, of which 18 kept this phase, and r²SCAN+rVV10 refined 2.", "r²SCAN+rVV10": {"a_b_c_A": [5.361, 5.151, 5.143], "angles_deg": [90.3, 99.5, 90.0], "volume_per_cation_site_A3": 35.02, "by_element": {"Y": {"coordination": 6.7, "bond_A": 2.248, "bader_charge_e": 2.24}, "Hf": {"coordination": 6.6, "bond_A": 2.125, "bader_charge_e": 2.72}, "Zr": {"coordination": 6.7, "bond_A": 2.139, "bader_charge_e": 2.68}, "Ta": {"coordination": 6.5, "bond_A": 2.041, "bader_charge_e": 3.04}, "O": {"coordination": 3.4, "bond_A": 2.132, "bader_charge_e": -1.35}}, "mean_stress_in_the_plane_GPa": 0.0}, "r²SCAN": {"a_b_c_A": [5.378, 5.162, 5.155], "angles_deg": [90.3, 99.5, 90.0]}, "PBEsol": {"a_b_c_A": [5.352, 5.145, 5.139], "angles_deg": [90.3, 99.8, 90.0]}, "LDA": {"a_b_c_A": [5.306, 5.107, 5.098], "angles_deg": [90.3, 99.9, 90.0]}, "gap_eV": {"r²SCAN+rVV10": 4.03, "r²SCAN": 4.06, "PBEsol": 3.52, "LDA": 3.5, "HSE06": 5.13}, "last_filled_and_first_empty_levels'_shifts_from_the_polar_phase_eV": {"HSE06": [0.07, -0.12]}}, "antipolar orthorhombic (Pbca)": {"search": "PET-MAD relaxed 18 starts, of which 18 kept this phase, and r²SCAN+rVV10 refined 1.", "r²SCAN+rVV10": {"a_b_c_A": [5.361, 5.151, 4.943], "volume_per_cation_site_A3": 34.12, "by_element": {"Y": {"coordination": 6.8, "bond_A": 2.28, "bader_charge_e": 2.25}, "Hf": {"coordination": 6.8, "bond_A": 2.149, "bader_charge_e": 2.73}, "Zr": {"coordination": 6.8, "bond_A": 2.162, "bader_charge_e": 2.69}, "Ta": {"coordination": 6.7, "bond_A": 2.062, "bader_charge_e": 3.04}, "O": {"coordination": 3.4, "bond_A": 2.15, "bader_charge_e": -1.35}}, "mean_stress_in_the_plane_GPa": 7.6}, "r²SCAN": {"a_b_c_A": [5.378, 5.162, 4.957]}, "PBEsol": {"a_b_c_A": [5.352, 5.145, 4.936]}, "LDA": {"a_b_c_A": [5.306, 5.107, 4.896]}, "gap_eV": {"r²SCAN+rVV10": 4.09, "r²SCAN": 4.09, "PBEsol": 3.58, "LDA": 3.56, "HSE06": 5.22}, "last_filled_and_first_empty_levels'_shifts_from_the_polar_phase_eV": {"HSE06": [-0.07, -0.17]}}, "tetragonal (P4₂/nmc)": {"search": "PET-MAD relaxed 1 start, of which 0 kept this phase, and r²SCAN+rVV10 refined 1.", "not_found": "In r²SCAN+rVV10 it relaxed to a structure nearer to the monoclinic phase. It ended 0.07 Å rms from the pure monoclinic phase, with 0 atoms over 0.7 Å from its sites, and 7% of the way to the tetragonal phase. That end lies at -64.9 meV per formula unit from the polar phase."}, "non-polar orthorhombic (Pbcn)": {"search": "PET-MAD relaxed 2 starts, of which 0 kept this phase, and r²SCAN+rVV10 refined 1.", "not_found": "In r²SCAN+rVV10 it relaxed to a structure nearer to the polar phase. It ended 0.08 Å rms from the pure polar phase, with 0 atoms over 0.7 Å from its sites, and 8% of the way to the Pbcn phase. That end lies at -11.7 meV per formula unit from the polar phase."}, "best-oriented polar": {"search": "PET-MAD relaxed 18 starts, of which 18 kept this phase, and r²SCAN+rVV10 refined 2.", "r²SCAN+rVV10": {"a_b_c_A": [5.361, 5.151, 4.992], "angles_deg": [89.6, 90.0, 90.0], "volume_per_cation_site_A3": 34.46, "by_element": {"Y": {"coordination": 6.7, "bond_A": 2.273, "bader_charge_e": 2.25}, "Hf": {"coordination": 6.5, "bond_A": 2.138, "bader_charge_e": 2.73}, "Zr": {"coordination": 6.6, "bond_A": 2.154, "bader_charge_e": 2.69}, "Ta": {"coordination": 6.3, "bond_A": 2.043, "bader_charge_e": 3.03}, "O": {"coordination": 3.3, "bond_A": 2.142, "bader_charge_e": -1.35}}, "mean_stress_in_the_plane_GPa": 6.2}, "r²SCAN": {"a_b_c_A": [5.378, 5.162, 5.008], "angles_deg": [89.6, 90.0, 90.0]}, "PBEsol": {"a_b_c_A": [5.352, 5.145, 4.983], "angles_deg": [89.6, 90.0, 90.0]}, "LDA": {"a_b_c_A": [5.306, 5.107, 4.939], "angles_deg": [89.6, 90.0, 90.0]}, "gap_eV": {"r²SCAN+rVV10": 4.2, "r²SCAN": 4.23, "PBEsol": 3.7, "LDA": 3.67, "HSE06": 5.33}, "last_filled_and_first_empty_levels'_shifts_from_the_polar_phase_eV": {"HSE06": [-0.02, 0.0]}}}, "r²SCAN+rVV10_structure_of_the_polar_phase": {"cell_A": [[10.721, 0.0, 0.0], [0.0, 10.303, 0.0], [0.0, 0.06, 10.034]], "fractional_positions": {"Y": "0.0124 0.0068 0.0008; 0.5129 0.5026 0.4993", "Hf": "0.0166 0.0084 0.5012; 0.9864 0.2420 0.7493; 0.0144 0.5085 0.5004; 0.9829 0.7446 0.2552; 0.2676 0.2394 0.4967; 0.2654 0.7441 0.5017; 0.4863 0.2421 0.2504; 0.4842 0.2415 0.7515; 0.5152 0.5066 0.0007; 0.4869 0.7424 0.2486; 0.7370 0.0089 0.7524; 0.7664 0.2450 0.0015; 0.7676 0.2417 0.5024; 0.7677 0.7440 0.0000", "Zr": "0.9852 0.2438 0.2519; 0.0129 0.5077 0.0003; 0.9814 0.7429 0.7496; 0.2347 0.0060 0.2488; 0.2355 0.0086 0.7488; 0.2629 0.2412 0.9961; 0.2339 0.5064 0.7508; 0.2675 0.7429 0.9980; 0.5157 0.0082 0.0001; 0.5139 0.0067 0.4965; 0.7362 0.0110 0.2492; 0.7356 0.5093 0.2501; 0.7337 0.5049 0.7498; 0.7624 0.7431 0.4994", "Ta": "0.2332 0.5076 0.2503; 0.4855 0.7414 0.7483", "O": "0.1404 0.1476 0.1296; 0.1141 0.1412 0.3764; 0.1379 0.1411 0.6227; 0.1208 0.1510 0.8702; 0.0709 0.4145 0.1843; 0.1857 0.4103 0.4192; 0.0691 0.4065 0.6744; 0.1824 0.4104 0.9280; 0.1483 0.6344 0.1279; 0.1106 0.6393 0.3730; 0.1394 0.6394 0.6224; 0.1101 0.6406 0.8757; 0.0758 0.9003 0.1873; 0.1839 0.9079 0.4331; 0.0684 0.9074 0.6775; 0.1900 0.9045 0.9224; 0.3881 0.1169 0.1240; 0.3632 0.1002 0.3746; 0.3883 0.1102 0.6238; 0.3647 0.1072 0.8746; 0.3139 0.3575 0.1792; 0.4278 0.3274 0.4219; 0.3204 0.3465 0.6706; 0.4303 0.3437 0.9261; 0.3898 0.6066 0.1266; 0.3498 0.6097 0.3685; 0.3894 0.6220 0.6304; 0.3644 0.6107 0.8733; 0.3257 0.8465 0.1695; 0.4329 0.8379 0.4256; 0.3233 0.8424 0.6786; 0.4395 0.8386 0.9172; 0.6371 0.1437 0.1232; 0.6120 0.1413 0.3727; 0.6393 0.1347 0.6238; 0.6109 0.1420 0.8741; 0.5659 0.4074 0.1781; 0.6890 0.4017 0.4222; 0.5737 0.4006 0.6875; 0.6821 0.4112 0.9330; 0.6378 0.6407 0.1203; 0.6177 0.6494 0.3701; 0.6355 0.6483 0.6314; 0.6042 0.6455 0.8717; 0.5694 0.9076 0.1773; 0.6818 0.9108 0.4295; 0.5639 0.8972 0.6813; 0.6843 0.9106 0.9290; 0.8809 0.1175 0.1302; 0.8639 0.1097 0.3782; 0.8911 0.1077 0.6262; 0.8570 0.1164 0.8710; 0.8229 0.3506 0.1724; 0.9358 0.3419 0.4300; 0.8201 0.3414 0.6767; 0.9350 0.3421 0.9267; 0.8918 0.6156 0.1250; 0.8637 0.6083 0.3760; 0.8870 0.6074 0.6242; 0.8573 0.6041 0.8765; 0.8204 0.8463 0.1750; 0.9318 0.8436 0.4281; 0.8159 0.8454 0.6762; 0.9272 0.8321 0.9217"}}, "run_times": ["one phase's search with PET-MAD, and its r²SCAN+rVV10 relaxations in our DFT code, 10 runs (96 atoms): 168 to 584 s each on 8 vCPUs (AMD EPYC).", "tighter r²SCAN+rVV10 relaxations of the phases in our DFT code, 5 runs (96 atoms): 62 to 110 s each on 8 vCPUs (AMD EPYC, AMD EPYC 9755).", "one phase's r²SCAN+rVV10 relaxations in our DFT code as a clamped film, with starts and steps from PET-MAD, 6 runs (96 atoms): 189 to 352 s each on 8 vCPUs (AMD EPYC, AMD EPYC 9755, Intel Xeon).", "r²SCAN+rVV10 single points in our DFT code, with a search for lower electronic states and Bader charges (96 atoms): 2,136 s on 8 vCPUs (AMD EPYC 9755).", "the phases, bands and saddle relaxed again in r²SCAN, in our DFT code, with steps from PET-MAD (96 atoms): 2,818 s on 8 vCPUs (AMD EPYC 9755).", "tighter r²SCAN relaxations of the phases in our DFT code (96 atoms): 333 s on 8 vCPUs (AMD EPYC 9755).", "r²SCAN single points in our DFT code, with a search for lower electronic states (96 atoms): 815 s on 8 vCPUs (AMD EPYC 9755).", "the phases, bands and saddle relaxed again in PBEsol, in our DFT code, with steps from PET-MAD (96 atoms): 1,849 s on 8 vCPUs (AMD EPYC 9755).", "tighter PBEsol relaxations of the phases in our DFT code (96 atoms): 264 s on 8 vCPUs (AMD EPYC 9755).", "PBEsol single points in our DFT code, with a search for lower electronic states (96 atoms): 225 s on 8 vCPUs (AMD EPYC 9755).", "the phases, bands and saddle relaxed again in LDA, in our DFT code, with steps from PET-MAD (96 atoms): 2,465 s on 8 vCPUs (AMD EPYC 9755).", "tighter LDA relaxations of the phases in our DFT code (96 atoms): 191 s on 8 vCPUs (AMD EPYC 9755).", "LDA single points in our DFT code, with a search for lower electronic states (96 atoms): 179 s on 8 vCPUs (AMD EPYC 9755).", "HSE06 single points in our DFT code, with a search for lower electronic states, 2 runs (96 atoms): 55 to 70 s each on one H100."]}